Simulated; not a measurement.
{"material": "Cu(111) on TaC(001) (rock salt structure)", "family": "metal films on conducting carbides and nitrides", "design": {"metal": "Cu(111)", "substrate": "TaC(001)"}, "interface": "Cu(111) on TaC(001) (rock salt structure)", "metal_structure": "fcc", "model": "A clean film on a clean face, at 0 K. It is strained to a common cell with at least six of its atoms to a layer, and never to a smaller one or a multiple of that, even where the two lattices match, so it usually meets the face at many different sites. The work of adhesion is the work to part them, or twice the metal's surface energy if that is less. The contact angle follows from it by the Young–Dupré equation.", "method": "r²SCAN+rVV10 with PAW at 450 eV, in the DFT code. The learned potential PET-MAD searched for the face's reconstruction and the film's placing, and DFT relaxed the lowest that it found, with the ceramic's lower half held and the film's outer layers rigid. There is no dipole correction. Each material's crystal and surface energy, and an insulator's band edges, were calculated once beforehand, and aren't among this design's timed runs.", "check_against_measurements": {"summary": "The work of adhesion was compared with published wetting, mostly read at second hand (Samsonov 1980, Xiao 1996, Nicholas 1998, Frage 2002, and others). Nearly all is of liquid drops, whose works were divided by 0.78, the median ratio of the liquids' measured tensions to the calculated surface energies. Only six pairs on these crystals were scored, too few for a verdict. Changes between Ag, Cu, Co and Ni on TiN were 0.89 J/m² off, against 1.68 for predicting none. The one change of substrate was 2.7 J/m² off, against a single doubtful angle for Co on ZrN, so the least change is supported only for a change of metal. On TiN and TiC, Ag, Cu, Co and Sn came out 0.5 to 1.2 J/m² too high. Pairs that reacted in the laboratory or were disputed were left out, though some are allowed here, such as Co on TiC. The angle was not scored, and the height is unchecked. Those six are all on the rock salt structure. Two that were found later, Cu on Mo₂C and Ag on Ti₂SnC, were missed by 0.1 and 0.2 J/m². The second was calculated to wet fully, so its value is just twice silver's surface energy. The other structures are unchecked, as are films of Sb, Bi and compounds.", "properties": {"work of adhesion": {"bar": "missed, with an error in a change of 1.30 J/m² where at most 0.45 was allowed, on 4 independent changes where 8 were needed", "least_change_taken_as_resolved": "1.5 J/m²"}}}, "work_of_adhesion_J_per_m2": 2.53, "work_to_part_J_per_m2": 2.53, "work_to_part_before_sides_relax_J_per_m2": 3.14, "work_to_part_by_PET_MAD_J_per_m2": 1.83, "given_back_as_sides_relax_J_per_m2": {"film": 0.35, "ceramic": 0.27}, "contact_angle_degrees": 69, "metal_surface_energy_J_per_m2": 1.85, "ceramic_surface_energy_mean_of_both_faces_J_per_m2": 2.14, "first_layer_above_highest_ceramic_atom_angstrom": 2.27, "first_layer_to_nearest_ceramic_atom": {"Cu–C": {"least_angstrom": 2.05, "mean_angstrom": 2.6, "film_atoms": 9, "film_atoms_near_the_least": 4, "near_means_within_angstrom": 0.35}, "Cu–Ta": {"least_angstrom": 2.61, "mean_angstrom": 2.72, "film_atoms": 9, "film_atoms_near_the_least": 9, "near_means_within_angstrom": 0.35}}, "in_the_top_angstrom_of_a_cell_of_the_bare_face": "1 C and 1 Ta", "area_angstrom2": 49.6, "film_principal_strains": [0.0214, -0.0172], "angle_as_laid_between_film_shortest_in_plane_bond_and_face_shortest_repeat_degrees": 15.9, "k_mesh": [6, 3, 1], "structure_relaxed_by_PET_MAD": {"cell_angstrom": [[3.15, 3.15, 0.0], [-6.299, 9.449, 0.0], [0.0, 0.0, 26.32]], "elements": ["C", "C", "C", "C", "C", "Ta", "Ta", "Ta", "Ta", "Ta", "C", "C", "C", "C", "C", "Ta", "Ta", "Ta", "Ta", "Ta", "C", "C", "C", "C", "C", "Ta", "Ta", "Ta", "Ta", "Ta", "C", "C", "C", "C", "C", "Ta", "Ta", "Ta", "Ta", "Ta", "Cu", "Cu", "Cu", "Cu", "Cu", "Cu", "Cu", "Cu", "Cu", "Cu", "Cu", "Cu", "Cu", "Cu", "Cu", "Cu", "Cu", "Cu", "Cu", "Cu", "Cu", "Cu", "Cu", "Cu", "Cu", "Cu", "Cu", "Cu", "Cu", "Cu", "Cu", "Cu", "Cu", "Cu", "Cu", "Cu"], "positions_angstrom": [[-1.576, 7.873, 5.5], [-4.726, 7.873, 5.5], [1.574, 1.574, 5.5], [1.574, 4.724, 5.5], [-1.576, 4.724, 5.5], [-3.15, 6.298, 5.703], [-3.15, 9.448, 5.703], [3.149, 3.149, 5.703], [-0.001, 3.149, 5.703], [-0.001, 6.298, 5.703], [-3.15, 6.299, 7.799], [-3.15, 9.449, 7.799], [0.0, 0.0, 7.799], [-0.0, 3.15, 7.799], [-0.0, 6.299, 7.799], [-1.575, 7.874, 7.799], [-4.724, 7.874, 7.799], [1.575, 1.575, 7.799], [1.575, 4.724, 7.799], [-1.575, 4.724, 7.799], [-1.576, 7.874, 10.089], [-4.727, 7.874, 10.039], [1.573, 1.574, 10.068], [1.573, 4.724, 10.07], [-1.577, 4.723, 10.039], [-3.151, 6.3, 9.997], [-3.147, 9.443, 9.978], [-0.003, 0.001, 9.988], [-0.0, 3.149, 9.989], [-0.007, 6.303, 9.977], [-3.152, 6.297, 12.395], [-3.154, 9.452, 12.263], [3.154, 3.141, 12.34], [-0.01, 3.156, 12.344], [0.001, 6.296, 12.261], [-1.579, 7.874, 12.236], [-4.72, 7.865, 12.15], [1.568, 1.576, 12.192], [1.573, 4.721, 12.195], [-1.585, 4.73, 12.15], [-4.381, 13.878, 14.851], [-1.888, 14.534, 14.845], [-2.703, 12.177, 14.385], [-6.163, 15.614, 14.308], [-3.588, 16.212, 14.394], [-7.864, 17.352, 14.895], [-5.447, 18.069, 14.643], [-6.447, 22.2, 14.31], [-7.15, 19.773, 14.658], [-3.364, 14.882, 16.775], [-4.041, 12.404, 16.776], [-1.642, 13.026, 16.671], [-5.154, 16.538, 16.554], [-2.742, 17.281, 16.673], [-6.844, 18.375, 16.78], [-4.418, 19.006, 16.735], [-8.684, 20.066, 16.559], [-6.211, 20.804, 16.738], [-2.363, 15.864, 18.764], [-3.063, 13.414, 18.764], [-3.762, 10.965, 18.764], [-4.112, 17.614, 18.764], [-4.812, 15.164, 18.764], [-5.862, 19.364, 18.764], [-6.562, 16.914, 18.764], [-7.612, 21.114, 18.764], [-8.312, 18.664, 18.764], [-4.462, 13.764, 20.82], [-2.013, 14.464, 20.82], [-2.713, 12.014, 20.82], [-6.212, 15.514, 20.82], [-3.762, 16.214, 20.82], [-7.962, 17.264, 20.82], [-5.512, 17.964, 20.82], [-6.562, 22.163, 20.82], [-7.262, 19.714, 20.82]]}, "structure_relaxed_by_DFT": {"cell_angstrom": [[3.15, 3.15, 0.0], [-6.299, 9.449, 0.0], [0.0, 0.0, 26.32]], "elements": ["C", "C", "C", "C", "C", "Ta", "Ta", "Ta", "Ta", "Ta", "C", "C", "C", "C", "C", "Ta", "Ta", "Ta", "Ta", "Ta", "C", "C", "C", "C", "C", "Ta", "Ta", "Ta", "Ta", "Ta", "C", "C", "C", "C", "C", "Ta", "Ta", "Ta", "Ta", "Ta", "Cu", "Cu", "Cu", "Cu", "Cu", "Cu", "Cu", "Cu", "Cu", "Cu", "Cu", "Cu", "Cu", "Cu", "Cu", "Cu", "Cu", "Cu", "Cu", "Cu", "Cu", "Cu", "Cu", "Cu", "Cu", "Cu", "Cu", "Cu", "Cu", "Cu", "Cu", "Cu", "Cu", "Cu", "Cu", "Cu"], "positions_angstrom": [[-1.576, 7.873, 5.5], [-4.726, 7.873, 5.5], [1.574, 1.574, 5.5], [1.574, 4.724, 5.5], [-1.576, 4.724, 5.5], [-3.15, 6.298, 5.703], [-3.15, 9.448, 5.703], [3.149, 3.149, 5.703], [-0.001, 3.149, 5.703], [-0.001, 6.298, 5.703], [-3.15, 6.299, 7.799], [-3.15, 9.449, 7.799], [0.0, 0.0, 7.799], [0.0, 3.15, 7.799], [0.0, 6.299, 7.799], [-1.575, 7.874, 7.799], [-4.724, 7.874, 7.799], [1.575, 1.575, 7.799], [1.575, 4.724, 7.799], [-1.575, 4.724, 7.799], [-1.573, 7.876, 10.066], [-4.722, 7.873, 10.039], [1.573, 1.578, 10.062], [1.579, 4.722, 10.063], [-1.575, 4.725, 10.038], [-3.147, 6.3, 9.978], [-3.147, 9.448, 9.979], [-0.003, 0.003, 9.987], [0.006, 3.147, 9.987], [-0.002, 6.301, 9.978], [-3.148, 6.299, 12.285], [-3.148, 9.449, 12.21], [3.158, 3.143, 12.272], [-0.006, 3.158, 12.276], [0.001, 6.3, 12.208], [-1.576, 7.872, 12.252], [-4.714, 7.862, 12.17], [1.577, 1.571, 12.219], [1.571, 4.727, 12.222], [-1.586, 4.734, 12.167], [-4.381, 13.892, 14.828], [-1.876, 14.537, 14.823], [-2.699, 12.188, 14.346], [-6.158, 15.637, 14.249], [-3.581, 16.22, 14.358], [-7.853, 17.365, 14.861], [-5.425, 18.079, 14.649], [-6.428, 22.206, 14.252], [-7.148, 19.801, 14.669], [-3.354, 14.882, 16.741], [-4.043, 12.417, 16.741], [-1.643, 13.022, 16.63], [-5.154, 16.531, 16.528], [-2.748, 17.281, 16.634], [-6.837, 18.384, 16.75], [-4.413, 19.022, 16.706], [-8.694, 20.068, 16.536], [-6.196, 20.81, 16.71], [-2.352, 15.867, 18.721], [-3.052, 13.417, 18.721], [-3.752, 10.967, 18.721], [-4.102, 17.616, 18.721], [-4.802, 15.167, 18.721], [-5.852, 19.366, 18.721], [-6.552, 16.916, 18.721], [-7.602, 21.116, 18.721], [-8.302, 18.666, 18.721], [-4.452, 13.767, 20.777], [-2.002, 14.467, 20.777], [-2.702, 12.017, 20.777], [-6.202, 15.517, 20.777], [-3.752, 16.217, 20.777], [-7.952, 17.266, 20.777], [-5.502, 17.966, 20.777], [-6.552, 22.166, 20.777], [-7.252, 19.716, 20.777]]}, "run_times": ["search of a film's placings with PET-MAD (76 atoms): 35 s on 16 vCPUs (Intel Xeon).", "r²SCAN+rVV10 relaxation of a slab, 5 runs (36 to 76 atoms): 39 to 556 s each on 16 vCPUs (AMD EPYC, Intel Xeon)."]}